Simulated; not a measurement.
{"formula": "NaFeMo2O8", "space_group": "C2/c", "property": "lattice thermal conductivity", "of": {"temperature_K": 300}, "method": {"name": "the phonons' Boltzmann equation with three-phonon, four-phonon and isotope scattering but none by spins, and wave-like tunnelling between branches, on forces from r²SCAN+U", "program": "The DFT code, and phono3py 4.13, with our own scripts for the force constants, the four-phonon rates and the isotopes' scattering", "known_error": "In our test of r²SCAN near 300 K on 7 crystals with such strongly damped phonons, it was typically a factor of 1.4 from the measured value, and mostly too low. None of those was a metal or a magnet, or held hydrogen. Our first tests had four-phonon rates from the quartic constants alone. With this record's method, on r²SCAN's or r²SCAN+rVV10's forces from the DFT code, 68 crystals' conductivities near 300 K lay a median of 12% above their measured values, and missed them by a factor of 1.3 on average. Most of those have no molecular ion."}, "notes": ["The crystal is taken as perfectly ordered, and any mixing of its elements on one kind of site, as in a solid solution, would usually lower the conductivity, and greatly if their masses differ widely.", "The conductivity is a mean over directions, for the perfect lattice as it is at 0 K, whether or not that survives to this temperature.", "The force constants were fitted to the forces in 18 randomly displaced supercells, with Born charges found by perturbation theory with PBEsol+U, on the crystal as relaxed in that, with a U of 3.5 eV on Fe and 4.38 eV on Mo.", "The strongest bonds set the cubic forces' share, which says little of a loosely held atom.", "The carriers' medians are weighted by the heat that each mode carries, and that of the free path needn't be the product of the other two. These medians follow whichever modes still carry the heat, so more scattering can raise them.", "The carriers' speed along a direction is only its part that way, and the figures that name no direction are of the mean.", "Branches are counted from the lowest at each wavevector.", "The phonons' mesh has 270 wavevectors, and a listed mode's share of the heat is that of all its equivalent wavevectors together. The modes nearest Γ also stand for the longer waves that the mesh misses, so their shares, and those of the lowest frequencies, depend on the mesh.", "Tunnelling between branches is in the conductivity, and is left out of the shares of the heat and of the medians.", "An element's sites are numbered in the order in which the structure lists them.", "The heat capacity and the diffusivity too are the vibrations' alone.", "Wavevectors q are in the reciprocal axes of the conventional cell.", "The remaining notes are on the crystal's structure and ground state.", "In our tests on oxides, the gap in r²SCAN with a U missed measured ones by 0.5 eV on average, and was about as often too wide as too narrow.", "r²SCAN+U can choose the wrong magnetic order, or give one to a crystal that really has none."], "caution": "Some of these results are doubtful; see the notes after them.", "values": {"conductivity_W_per_m_K": 1.5, "conductivity_by_axis_W_per_m_K": {"a": 2.1, "b": 1.4, "c": 1.0}, "principal_conductivities_W_per_m_K": [0.95, 1.4, 2.1], "isotopically_pure_conductivity_W_per_m_K": 1.5, "conductivity_in_100_nm_grains_W_per_m_K": 1.4, "conductivity_by_axis_within_one_100_nm_grain_W_per_m_K": {"a": 1.9, "b": 1.3, "c": 0.92}, "frequency_below_which_heat_is_carried_in_100_nm_grains_cm-1": {"50%": 65, "90%": 324}, "percent_of_heat_by_the_lowest_three_branches_in_100_nm_grains": 40, "lattice_thermal_diffusivity_mm2_per_s": 0.7, "isochoric_heat_capacity_MJ_per_m3_K": 2.12, "heat_carriers": {"median_free_path_nm": 3.9, "median_speed_km_per_s": 2.0, "median_lifetime_ps": 2.1, "percent_of_heat_capacity_that_carries_half_the_heat": 2.5}, "heat_carriers_along_the_best_direction": {"median_speed_km_per_s": 1.7, "median_lifetime_ps": 2.1, "percent_of_heat_capacity_that_carries_half_the_heat": 1.5}, "heat_carriers_along_the_worst_direction": {"median_speed_km_per_s": 1.2, "median_lifetime_ps": 2.6, "percent_of_heat_capacity_that_carries_half_the_heat": 0.81}, "frequency_below_which_heat_is_carried_cm-1": {"50%": 55, "90%": 312}, "percent_of_heat_by_frequency_cm-1": {"0 to 100": 68, "100 to 200": 12, "200 to 300": 9, "300 to 400": 4, "400 to 500": 1, "500 to 600": 0, "600 to 700": 0, "700 to 800": 1, "over 800": 5}, "percent_of_heat_by_branch": {"1": 11, "2": 18, "3": 16, "4": 6, "5": 5, "6": 6, "7 to 72": 37}, "modes_that_carry_the_most_heat": [{"branch": 3, "at": "q = (1/5, 0, 0)", "equivalent_wavevectors": 2, "frequency_cm-1": 37, "speed_km_per_s": 5.2, "lifetime_ps": 12, "percent_of_heat": 4.6}, {"branch": 2, "at": "q = (0, 0, 1/3)", "equivalent_wavevectors": 2, "frequency_cm-1": 18, "speed_km_per_s": 2.6, "lifetime_ps": 17, "percent_of_heat": 2.3}, {"branch": 3, "at": "q = (0, 0, 1/3)", "equivalent_wavevectors": 2, "frequency_cm-1": 27, "speed_km_per_s": 3.3, "lifetime_ps": 9.8, "percent_of_heat": 2.1}, {"branch": 2, "at": "q = (1/5, 1/9, −1/3)", "equivalent_wavevectors": 4, "frequency_cm-1": 30, "speed_km_per_s": 2.7, "lifetime_ps": 9.9, "percent_of_heat": 1.9}, {"branch": 2, "at": "q = (0, 1/9, 0)", "equivalent_wavevectors": 2, "frequency_cm-1": 20, "speed_km_per_s": 2.7, "lifetime_ps": 16, "percent_of_heat": 1.7}, {"branch": 3, "at": "q = (0, 1/9, 0)", "equivalent_wavevectors": 2, "frequency_cm-1": 27, "speed_km_per_s": 3.6, "lifetime_ps": 8.4, "percent_of_heat": 1.6}, {"branch": 2, "at": "q = (1/5, 1/9, 0)", "equivalent_wavevectors": 4, "frequency_cm-1": 25, "speed_km_per_s": 2.6, "lifetime_ps": 8.6, "percent_of_heat": 1.6}, {"branch": 2, "at": "q = (1/5, 1/9, 1/3)", "equivalent_wavevectors": 4, "frequency_cm-1": 32, "speed_km_per_s": 2.5, "lifetime_ps": 8.6, "percent_of_heat": 1.4}], "heat_capacity_weighted_anharmonic_linewidth_percent_of_frequency": 4.3, "cubic_forces_at_classical_thermal_displacements_percent_of_harmonic": 15, "four_phonon_percent_of_heat_carrying_phonons_scattering": 14, "tunnelling_percent_of_conductivity": 33}, "structure": {"cell": {"a": 9.894, "b": 5.265, "c": 13.617, "beta": 91.03}, "sites": [["Na", "4e", 0, 0.0755, 0.25], ["Fe", "4a", 0, 0, 0], ["Mo", "8f", 0.1778, 0.4644, 0.6194], ["O", "8f", 0.0792, 0.1773, 0.6182], ["O", "8f", 0.103, 0.317, 0.0369], ["O", "8f", 0.1512, 0.1002, 0.4148], ["O", "8f", 0.1723, 0.3976, 0.2339]], "relaxed_in": "r²SCAN+U (U = 2.5 eV on Fe and 2.7 eV on Mo)", "starting_structure": "a calculated one from the Materials Project"}, "ground_state": {"method": "r²SCAN+U", "program": "dft", "energy_above_hull_meV_per_atom": 2, "magnetic_order": "antiferromagnetic"}, "notes_on_the_results": {"notes": ["The isotopes' scattering is by Tamura's formula, with each atom's density of modes from our own sum over 13,888 wavevectors, in place of phono3py's widths.", "The four-phonon rates are our own sum of the golden rule. Beside the quartic constants, their amplitude has the cubic ones in second order, which cancel much of the quartic term where stiff bonds swing.", "Resonances, which the three-phonon rates already count, are subtracted from the four-phonon ones, and a rate that then falls below zero is set to zero.", "The direction of the lowest principal value lies 11° from the normal to a and b.", "The forces are those of the antiferromagnetic state that was calculated, at 0 K. Its spins then have less symmetry than the crystal, so the fit averages the force constants over their domains, and misses the harmonic forces by 1.0%. Heat that the spins carry is left out, and so is their scattering of phonons. That scattering would lower the lattice's part, above all where the spins are disordered. In our test at 300 K, MnF₂, MnO and MnTe, and NiO and Fe₂O₃ with a U, came out at 0.7 to 1.4 times their measured conductivities, but Cr₂O₃ at 3.4 times.", "The conductivity along c may not be converged, since the mesh of phonons has no more wavevectors along c than the coarser one that checks it.", "The conductivity would be 12% higher without four-phonon scattering, and 1% lower in the relaxation-time approximation.", "Our own correction for the longest sound waves, which phono3py's mesh samples poorly, gives 8% of the conductivity.", "The grains' walls are taken to scatter every phonon. The conductivity in grains includes 0.49 W/(m K) of tunnelling, which was calculated again with the walls' scattering added to the modes' widths. The values by axis within one grain include tunnelling.", "Tunnelling isn't calculated again for the mean values without four-phonon scattering and with one isotope of each element, but is held at 0.48 W/(m K).", "By the fitted force constants, the lowest optical mode at Γ is 36 cm⁻¹, moving the atoms mostly along a, with 51% of its kinetic energy on Mo, 32% on O (11% on O3) and 17% on Fe; and the lowest mode of the waves that double the cell, at q = (0, 0, 1/2), is 23 cm⁻¹, moving the atoms mostly along a, with 49% of its kinetic energy on Mo, 33% on O and 15% on Fe. Under 40 cm⁻¹ the fit can be off by tens of cm⁻¹, and can hide a weak instability. A mode can be low because its atoms are heavy, so these shares needn't show which atom is held most loosely.", "At 300 K its phonons are strongly damped. Heat then also shifts their frequencies, which is left out, and can change the value by a third or more.", "A separate calculation of its harmonic spectrum, by frozen waves, found no imaginary mode at its own wavevectors."]}, "run_times": {"this_property": ["Drawing of randomly displaced supercells: 9 s on 4 vCPUs (AMD EPYC).", "r²SCAN+U single point, 20 runs (spin-polarised): from 68 s (288 atoms, 1 k-point) to 7.5 min (480 atoms, 2 k-points) on 16 vCPUs (AMD EPYC), summing to 67 min.", "PBEsol+U single point, 2 runs (96 atoms, spin-polarised): 21 s (12 k-points) and 93 s (36 k-points) on 16 vCPUs (AMD EPYC).", "PBEsol+U relaxation (96 atoms, 12 k-points, spin-polarised, 7 steps): 1.8 min on 16 vCPUs (AMD EPYC).", "PBEsol+U single point with band energies, 2 runs (96 atoms, 36 k-points, spin-polarised): 2.2 min (bands at 28 k-points) and 2.7 min (bands at 34 k-points) on 16 vCPUs (AMD EPYC).", "PBEsol+U DFPT permittivity and Born charges with their ground state (96 atoms, 12 k-points, further k-points of its own for the field's response, spin-polarised): 7.8 min on 16 vCPUs (AMD EPYC).", "phono3py and our own script, phonon Boltzmann transport with three-phonon scattering and randomly sampled four-phonon processes, after a fit of force constants to given forces (24 atoms, 270 three-phonon q-points): 15 min on 16 vCPUs (AMD EPYC).", "Together these used 26 vCPU-hours."]}}